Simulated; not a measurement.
{"material": "TiSb₂ on Ge(111)", "family": "metallic compounds on silicon and germanium", "design": {"semiconductor": "Ge", "face": "(111)", "contact": "TiSb2"}, "name": "TiSb₂ on Ge(111)", "semiconductor": "Ge", "semiconductor_face": "(111)", "contact": "TiSb2", "contact_structure": "relaxed from COD 8100156", "contact_space_group": "I4/mcm", "spin": "none, so any magnetic order is left out", "terminating_element": null, "segregated_element": null, "method": "Periodic cells of alternating semiconductor and contact, each with two interfaces and its own orientation of the contact, which takes the strain. The learned potential PET-MAD chose each cell's endings and arrangement. Our DFT code then relaxed all but the semiconductor's middle in r²SCAN (PAW, 480 eV). A barrier joins r²SCAN's Fermi level to the bulk's HSE06 band edges through the electrostatic potential in that middle, with spin–orbit coupling in the valence edge. It and the interface energy are means of the cell's two interfaces. The interface energy is against the bulk semiconductor and the strained contact, whose strain energy is the learned potential's, at the chemical potentials given, which are in the middle of any range that is left free, and against the pure element for any added atoms. That with no reservoir has each cell at the potentials that favour it least, of those that the two crystals allow. A relaxation has settled once its forces are under 0.12 eV/Å and the next step promises under 0.03 eV, or once they are under 0.35 eV/Å and two steps have gained under 0.03 eV.", "check_against_measurements": {"summary": "This method failed its comparison with measurements on such contacts. Against published barriers of 12 compound contacts on Si and Ge, half of them sputtered nitrides and most with one reading, it was 0.30 eV off (root mean square). The difference between two contacts was 0.36 eV off, which is worse than the 0.26 eV of predicting none, and had the right sign in only 7 of 18 pairs that differ by 0.2 eV or more. Three of the nitrides, including the worst miss, had an amorphous layer at the interface, which the calculation lacks, but it fails without them too. SiGe and interface energies are unchecked. So these values are this method's, and aren't known to be a real contact's.", "properties": {}}, "known_limit": "In the comparison with measurements, six of the seven contacts on Ge whose electron barriers were calculated under 0.35 eV measure 0.49 to 0.60 eV. So a low calculated electron barrier on Ge, or a high one for holes, is probably not a real contact's.", "notes": ["every interface is clean and at 0 K; the search lets the outer 3 to 4 Å of each crystal mix, which for a reactive metal can take up most or all of the contact, as that may be only 11 Å thick", "the search is short and can miss the lowest arrangement, and the barriers have no image lowering or band bending", "the k-mesh is shifted to leave out the zone's centre, so states at a band's very edge aren't sampled; a negative barrier means that the Fermi level lies in the band, and its size is rough", "VASP supplied the band edges' small steps from the k-mesh to the true extrema, and the spin–orbit shift"], "caution": "Some of these results are doubtful; see the notes after them.", "electron_barrier_eV": 0.62, "hole_barrier_eV": 0.03, "hse06_band_gap_eV": 0.65, "interface_energy_J_per_m2": 0.85, "interface_energy_with_no_reservoir_J_per_m2": 0.9, "values_are": "means over the cells", "cells_without_a_result": 0, "barrier_standard_error_eV": 0.07, "barrier_standard_error_is": "from the 0.14 eV by which such a contact's cells usually scatter", "chemical_potentials_against_the_elements_eV": {"Ge": 0.0, "Ti": -0.63, "Sb": -0.32}, "cells": [{"contact_face": "(112)", "contact_strains_percent": [-2.9, -4.4], "area_angstrom2": 97.6, "formula": "Ge113Sb39Ti20", "electron_barrier_eV": 0.72, "hole_barrier_eV": -0.07, "interface_energy_J_per_m2": 0.74, "k_mesh": [4, 4, 1], "largest_force_eV_per_angstrom": 0.063, "relaxation_settled": true, "thickest_mixed_layer_angstrom": 0.3, "contact_atoms": 59, "contact_atoms_over_3.6_angstrom_from_the_semiconductors": 37, "structure_from_the_learned_potential": {"lattice_angstrom": [[-2.007, 10.427, 0.0], [-8.027, -6.951, 0.0], [2.437, 6.917, 39.95]], "species": ["Sb", "Sb", "Sb", "Sb", "Ti", "Ti", "Sb", "Ti", "Ti", "Sb", "Sb", "Ge", "Sb", "Sb", "Ge", "Ge", "Ge", "Ge", "Ge", "Ge", "Ge", "Ge", "Ge", "Ge", "Ge", "Ge", "Ge", "Ge", "Ge", "Ge", "Ge", "Ge", "Ge", "Ge", "Ge", "Ge", "Ge", "Ge", "Ge", "Ge", "Ge", "Ge", "Ge", "Ge", "Ge", "Ge", "Ge", "Ge", "Ge", "Ge", "Ge", "Ge", "Ge", "Ge", "Ge", "Ge", "Ge", "Ge", "Ge", "Ge", "Ge", "Ge", "Ge", "Ge", "Ge", "Ge", "Ge", "Ge", "Ge", "Ge", "Ge", "Ge", "Ge", "Ge", "Ge", "Ge", "Ge", "Ge", "Ge", "Ge", "Ge", "Ge", "Ge", "Ge", "Ge", "Ge", "Ge", "Ge", "Ge", "Ge", "Ge", "Ge", "Ge", "Ge", "Ge", "Ge", "Ge", "Ge", "Ge", "Ge", "Ge", "Ge", "Ge", "Ge", "Ge", "Ge", "Ge", "Ge", "Ge", "Ge", "Ge", "Ge", "Ge", "Ge", "Ge", "Ge", "Ge", "Ge", "Ge", "Ge", "Ge", "Ge", "Ge", "Ge", "Ge", "Ge", "Sb", "Sb", "Sb", "Sb", "Sb", "Ti", "Ti", "Ti", "Sb", "Ti", "Sb", "Sb", "Sb", "Sb", "Ti", "Ti", "Sb", "Sb", "Ti", "Ti", "Sb", "Sb", "Sb", "Sb", "Sb", "Sb", "Ti", "Ti", "Sb", "Sb", "Ti", "Ti", "Sb", "Sb", "Sb", "Sb", "Sb", "Sb", "Ti", "Ti", "Sb", "Sb", "Ti", "Ti", "Sb", "Sb"], "cartesian_positions_angstrom": [[-5.694, -4.584, -16.527], [-6.694, 0.589, -16.47], [-3.495, 8.105, -15.484], [-2.436, 2.984, -15.438], [-8.957, 0.101, -14.832], [-7.919, -5.067, -14.811], [-5.755, 3.506, -14.814], [-4.435, 1.099, -14.781], [-5.53, 6.251, -14.775], [-7.654, -2.337, -14.728], [-8.517, 2.888, -14.42], [-3.006, 5.484, -14.398], [-4.911, -1.681, -14.308], [-1.938, 0.076, -14.046], [-4.061, 2.198, -12.193], [-6.025, 5.82, -12.149], [-7.985, -4.669, -12.136], [-2.051, 5.802, -12.056], [-8.057, 2.367, -11.816], [-5.853, -1.238, -11.791], [-1.966, -1.052, -11.632], [-2.019, 3.41, -11.284], [-7.985, -0.042, -11.232], [-5.939, 3.509, -11.178], [-4.048, 6.952, -11.136], [-6.01, -3.576, -11.076], [-7.984, -6.842, -10.901], [-4.003, 0.081, -10.888], [-2.022, 3.475, -8.75], [-8.026, -0.021, -8.707], [-6.0, 3.477, -8.688], [-4.016, 6.949, -8.652], [-6.021, -3.496, -8.624], [-10.002, 3.491, -8.496], [-4.015, 0.017, -8.482], [-8.045, -2.337, -7.823], [-4.001, 4.626, -7.812], [-2.0, 8.087, -7.796], [-6.05, 1.174, -7.789], [-4.016, -2.334, -7.778], [-1.994, 1.2, -7.767], [-7.977, 4.635, -7.763], [-8.027, -2.317, -5.325], [-2.007, 8.11, -5.325], [-6.02, 1.158, -5.325], [-8.027, 4.634, -5.325], [-2.007, 1.158, -5.325], [-4.013, 4.634, -5.325], [-4.013, -2.317, -5.325], [-6.02, -1.158, -4.506], [-8.027, 2.317, -4.506], [-4.013, 2.317, -4.506], [-6.02, 5.793, -4.506], [-8.027, -4.634, -4.506], [-2.007, 5.793, -4.506], [-2.007, -1.158, -4.506], [-6.02, -1.158, -2.048], [-8.027, 2.317, -2.048], [-4.013, 2.317, -2.048], [-6.02, 5.793, -2.048], [-8.027, -4.634, -2.048], [-2.007, 5.793, -2.048], [-2.007, -1.158, -2.048], [-4.013, 0.0, -1.229], [-6.02, 3.476, -1.229], [-2.007, 3.476, -1.229], [-4.013, 6.951, -1.229], [-6.02, -3.476, -1.229], [-8.027, 0.0, -1.229], [-2.007, 10.427, -1.229], [-4.013, 0.0, 1.229], [-6.02, 3.476, 1.229], [-2.007, 3.476, 1.229], [-4.013, 6.951, 1.229], [-6.02, -3.476, 1.229], [-8.027, 0.0, 1.229], [0.0, 0.0, 1.229], [-2.007, 1.158, 2.048], [-4.013, 4.634, 2.048], [-8.027, -2.317, 2.048], [-2.007, 8.11, 2.048], [-4.013, -2.317, 2.048], [-6.02, 1.158, 2.048], [-8.027, 4.634, 2.048], [-2.007, 1.158, 4.506], [-4.013, 4.634, 4.506], [-8.027, -2.317, 4.506], [-2.007, 8.11, 4.506], [-4.013, -2.317, 4.506], [-6.02, 1.158, 4.506], [-8.027, 4.634, 4.506], [-8.027, -4.634, 5.325], [-2.007, 5.793, 5.325], [-6.02, -1.158, 5.325], [-8.027, 2.317, 5.325], [-2.007, -1.158, 5.325], [-4.013, 2.317, 5.325], [-6.02, 5.793, 5.325], [-8.043, 2.299, 7.758], [-6.0, 5.804, 7.771], [-2.058, -1.158, 7.769], [-3.994, 2.293, 7.791], [-8.041, -4.616, 7.796], [-6.028, -1.146, 7.81], [-1.994, 5.814, 7.823], [-6.021, 3.46, 8.498], [-0.036, -0.015, 8.516], [-6.005, -3.483, 8.61], [-4.011, 6.976, 8.639], [-2.02, 3.492, 8.703], [-4.033, -0.006, 8.71], [-8.015, 0.026, 8.713], [-6.031, 3.404, 10.907], [-2.053, 10.313, 10.926], [-5.935, -3.496, 11.074], [-4.022, 7.057, 11.098], [-4.1, -0.045, 11.212], [-2.067, 3.499, 11.219], [-8.006, 0.133, 11.226], [-8.074, 4.523, 11.674], [-7.964, -2.288, 11.793], [-4.178, 4.722, 11.81], [-1.981, 1.092, 11.846], [-2.048, 8.14, 12.164], [-4.011, -2.366, 12.196], [-5.966, 1.294, 12.217], [-8.119, 3.346, 14.085], [-7.117, -2.045, 14.298], [-5.126, 5.077, 14.333], [-1.558, 0.541, 14.457], [-2.406, 5.737, 14.806], [-4.496, -2.862, 14.86], [-2.158, 8.484, 14.866], [-5.624, 2.31, 14.867], [-4.292, -0.098, 14.914], [-1.163, 3.26, 15.08], [-7.646, 0.505, 15.561], [-6.548, -4.746, 15.611], [-4.36, 7.983, 16.614], [-3.393, 2.791, 16.634], [-6.389, 6.169, 17.527], [-5.404, 0.943, 17.468], [-5.707, -1.83, 17.44], [-6.721, 3.416, 17.368], [-1.801, 7.034, 17.465], [-0.783, 1.818, 17.483], [-9.497, 2.853, 17.402], [-8.486, -2.366, 17.515], [-2.815, -0.06, 18.143], [-3.83, 5.154, 18.172], [-7.6, 0.504, 19.273], [-6.589, -4.722, 19.286], [-1.598, 5.586, 20.027], [-0.597, 0.359, 20.028], [-2.93, 8.023, 20.037], [-1.937, 2.809, 20.007], [-5.019, -0.484, 20.032], [-6.023, 4.727, 20.034], [-4.697, 2.281, 20.017], [-3.68, -2.933, 20.072], [-8.05, 2.856, 20.784], [-7.036, -2.354, 20.788], [-2.8, -0.066, 21.911], [-3.798, 5.16, 21.902], [-4.826, -1.941, 22.62], [-5.829, 3.273, 22.571], [-6.159, 0.503, 22.632], [-7.162, 5.72, 22.622], [-2.226, 9.363, 22.587], [-1.228, 4.15, 22.526], [-7.937, -5.238, 22.613], [-8.929, -0.048, 22.671]]}, "structure_relaxed_in_r2scan": {"lattice_angstrom": [[-2.007, 10.427, 0.0], [-8.027, -6.951, 0.0], [2.396, 6.946, 39.889]], "species": ["Sb", "Sb", "Sb", "Sb", "Ti", "Ti", "Sb", "Ti", "Ti", "Sb", "Sb", "Ge", "Sb", "Sb", "Ge", "Ge", "Ge", "Ge", "Ge", "Ge", "Ge", "Ge", "Ge", "Ge", "Ge", "Ge", "Ge", "Ge", "Ge", "Ge", "Ge", "Ge", "Ge", "Ge", "Ge", "Ge", "Ge", "Ge", "Ge", "Ge", "Ge", "Ge", "Ge", "Ge", "Ge", "Ge", "Ge", "Ge", "Ge", "Ge", "Ge", "Ge", "Ge", "Ge", "Ge", "Ge", "Ge", "Ge", "Ge", "Ge", "Ge", "Ge", "Ge", "Ge", "Ge", "Ge", "Ge", "Ge", "Ge", "Ge", "Ge", "Ge", "Ge", "Ge", "Ge", "Ge", "Ge", "Ge", "Ge", "Ge", "Ge", "Ge", "Ge", "Ge", "Ge", "Ge", "Ge", "Ge", "Ge", "Ge", "Ge", "Ge", "Ge", "Ge", "Ge", "Ge", "Ge", "Ge", "Ge", "Ge", "Ge", "Ge", "Ge", "Ge", "Ge", "Ge", "Ge", "Ge", "Ge", "Ge", "Ge", "Ge", "Ge", "Ge", "Ge", "Ge", "Ge", "Ge", "Ge", "Ge", "Ge", "Ge", "Ge", "Ge", "Ge", "Ge", "Sb", "Sb", "Sb", "Sb", "Sb", "Ti", "Ti", "Ti", "Sb", "Ti", "Sb", "Sb", "Sb", "Sb", "Ti", "Ti", "Sb", "Sb", "Ti", "Ti", "Sb", "Sb", "Sb", "Sb", "Sb", "Sb", "Ti", "Ti", "Sb", "Sb", "Ti", "Ti", "Sb", "Sb", "Sb", "Sb", "Sb", "Sb", "Ti", "Ti", "Sb", "Sb", "Ti", "Ti", "Sb", "Sb"], "cartesian_positions_angstrom": [[-5.669, -4.554, -16.49], [-6.676, 0.613, -16.462], [-3.468, 8.128, -15.45], [-2.417, 3.018, -15.431], [-8.901, 0.125, -14.787], [-7.894, -5.01, -14.79], [-5.74, 3.533, -14.781], [-4.422, 1.15, -14.803], [-5.511, 6.263, -14.726], [-7.628, -2.318, -14.669], [-8.527, 2.918, -14.42], [-2.966, 5.502, -14.372], [-4.872, -1.662, -14.278], [-1.928, 0.12, -14.039], [-4.07, 2.171, -12.18], [-6.055, 5.828, -12.129], [-8.01, -4.687, -12.12], [-2.099, 5.764, -11.996], [-8.065, 2.354, -11.781], [-5.87, -1.261, -11.749], [-1.983, -1.065, -11.619], [-2.043, 3.372, -11.25], [-8.005, -0.062, -11.249], [-5.941, 3.504, -11.164], [-4.076, 6.95, -11.103], [-6.038, -3.6, -11.052], [-8.002, -6.858, -10.902], [-4.012, 0.068, -10.878], [-2.031, 3.469, -8.73], [-8.033, -0.025, -8.692], [-6.013, 3.478, -8.671], [-4.029, 6.953, -8.627], [-6.036, -3.498, -8.602], [-10.014, 3.484, -8.491], [-4.026, 0.008, -8.471], [-8.055, -2.339, -7.823], [-4.009, 4.625, -7.811], [-2.007, 8.086, -7.8], [-6.056, 1.174, -7.794], [-4.028, -2.338, -7.774], [-2.004, 1.191, -7.768], [-7.99, 4.629, -7.763], [-8.027, -2.317, -5.325], [-2.007, 8.11, -5.325], [-6.02, 1.158, -5.325], [-8.027, 4.634, -5.325], [-2.007, 1.158, -5.325], [-4.013, 4.634, -5.325], [-4.013, -2.317, -5.325], [-6.02, -1.158, -4.506], [-8.027, 2.317, -4.506], [-4.013, 2.317, -4.506], [-6.02, 5.793, -4.506], [-8.027, -4.634, -4.506], [-2.007, 5.793, -4.506], [-2.007, -1.158, -4.506], [-6.02, -1.158, -2.048], [-8.027, 2.317, -2.048], [-4.013, 2.317, -2.048], [-6.02, 5.793, -2.048], [-8.027, -4.634, -2.048], [-2.007, 5.793, -2.048], [-2.007, -1.158, -2.048], [-4.013, 0.0, -1.229], [-6.02, 3.476, -1.229], [-2.007, 3.476, -1.229], [-4.013, 6.951, -1.229], [-6.02, -3.476, -1.229], [-8.027, 0.0, -1.229], [-2.007, 10.427, -1.229], [-4.013, 0.0, 1.229], [-6.02, 3.476, 1.229], [-2.007, 3.476, 1.229], [-4.013, 6.951, 1.229], [-6.02, -3.476, 1.229], [-8.027, 0.0, 1.229], [0.0, 0.0, 1.229], [-2.007, 1.158, 2.048], [-4.013, 4.634, 2.048], [-8.027, -2.317, 2.048], [-2.007, 8.11, 2.048], [-4.013, -2.317, 2.048], [-6.02, 1.158, 2.048], [-8.027, 4.634, 2.048], [-2.007, 1.158, 4.506], [-4.013, 4.634, 4.506], [-8.027, -2.317, 4.506], [-2.007, 8.11, 4.506], [-4.013, -2.317, 4.506], [-6.02, 1.158, 4.506], [-8.027, 4.634, 4.506], [-8.027, -4.634, 5.325], [-2.007, 5.793, 5.325], [-6.02, -1.158, 5.325], [-8.027, 2.317, 5.325], [-2.007, -1.158, 5.325], [-4.013, 2.317, 5.325], [-6.02, 5.793, 5.325], [-8.034, 2.303, 7.761], [-5.995, 5.805, 7.77], [-2.047, -1.155, 7.771], [-3.988, 2.293, 7.796], [-8.036, -4.617, 7.8], [-6.024, -1.149, 7.811], [-1.988, 5.813, 7.824], [-6.011, 3.466, 8.493], [-0.025, -0.01, 8.511], [-5.997, -3.491, 8.595], [-4.001, 6.975, 8.622], [-2.014, 3.493, 8.685], [-4.025, -0.01, 8.695], [-8.009, 0.026, 8.696], [-6.03, 3.409, 10.907], [-2.039, 10.323, 10.93], [-5.917, -3.495, 11.057], [-4.004, 7.071, 11.082], [-4.1, -0.044, 11.201], [-2.047, 3.516, 11.228], [-7.987, 0.162, 11.198], [-8.062, 4.534, 11.663], [-7.929, -2.261, 11.748], [-4.164, 4.732, 11.775], [-1.977, 1.102, 11.813], [-2.026, 8.15, 12.148], [-3.993, -2.374, 12.179], [-5.963, 1.307, 12.212], [-8.11, 3.312, 14.089], [-7.13, -2.073, 14.287], [-5.153, 5.066, 14.316], [-1.522, 0.526, 14.456], [-2.417, 5.723, 14.764], [-4.485, -2.862, 14.827], [-2.158, 8.421, 14.845], [-5.611, 2.258, 14.889], [-4.282, -0.11, 14.883], [-1.204, 3.248, 15.102], [-7.638, 0.464, 15.566], [-6.553, -4.776, 15.601], [-4.352, 7.946, 16.598], [-3.397, 2.758, 16.663], [-6.381, 6.103, 17.506], [-5.406, 0.893, 17.471], [-5.692, -1.87, 17.444], [-6.728, 3.363, 17.436], [-1.782, 6.974, 17.466], [-0.767, 1.767, 17.46], [-9.495, 2.811, 17.425], [-8.464, -2.402, 17.51], [-2.814, -0.102, 18.139], [-3.812, 5.117, 18.211], [-7.603, 0.506, 19.259], [-6.603, -4.729, 19.288], [-1.595, 5.599, 20.005], [-0.609, 0.373, 20.029], [-2.949, 8.033, 20.024], [-1.938, 2.822, 19.994], [-5.018, -0.488, 20.0], [-6.04, 4.724, 20.024], [-4.693, 2.283, 20.023], [-3.696, -2.936, 20.058], [-8.058, 2.865, 20.778], [-7.039, -2.335, 20.756], [-2.818, -0.013, 21.892], [-3.832, 5.218, 21.836], [-4.856, -1.878, 22.614], [-5.855, 3.346, 22.539], [-6.173, 0.555, 22.573], [-7.195, 5.772, 22.615], [-2.235, 9.434, 22.558], [-1.249, 4.232, 22.509], [-7.963, -5.176, 22.577], [-8.938, 0.017, 22.582]]}}, {"contact_face": "(112)", "contact_strains_percent": [-2.9, -4.4], "area_angstrom2": 97.6, "formula": "Ge112Sb40Ti22", "electron_barrier_eV": 0.56, "hole_barrier_eV": 0.09, "interface_energy_J_per_m2": 0.78, "k_mesh": [4, 4, 1], "largest_force_eV_per_angstrom": 0.07, "relaxation_settled": true, "thickest_mixed_layer_angstrom": 0.0, "contact_atoms": 62, "contact_atoms_over_3.6_angstrom_from_the_semiconductors": 44, "structure_from_the_learned_potential": {"lattice_angstrom": [[-2.007, 10.427, 0.0], [-8.027, -6.951, 0.0], [-1.0, -4.356, 40.23]], "species": ["Sb", "Sb", "Sb", "Sb", "Ti", "Ti", "Sb", "Ti", "Ti", "Sb", "Sb", "Sb", "Sb", "Sb", "Ti", "Ge", "Ge", "Ge", "Ge", "Ge", "Ge", "Ge", "Ge", "Ge", "Ge", "Ge", "Ge", "Ge", "Ge", "Ge", "Ge", "Ge", "Ge", "Ge", "Ge", "Ge", "Ge", "Ge", "Ge", "Ge", "Ge", "Ge", "Ge", "Ge", "Ge", "Ge", "Ge", "Ge", "Ge", "Ge", "Ge", "Ge", "Ge", "Ge", "Ge", "Ge", "Ge", "Ge", "Ge", "Ge", "Ge", "Ge", "Ge", "Ge", "Ge", "Ge", "Ge", "Ge", "Ge", "Ge", "Ge", "Ge", "Ge", "Ge", "Ge", "Ge", "Ge", "Ge", "Ge", "Ge", "Ge", "Ge", "Ge", "Ge", "Ge", "Ge", "Ge", "Ge", "Ge", "Ge", "Ge", "Ge", "Ge", "Ge", "Ge", "Ge", "Ge", "Ge", "Ge", "Ge", "Ge", "Ge", "Ge", "Ge", "Ge", "Ge", "Ge", "Ge", "Ge", "Ge", "Ge", "Ge", "Ge", "Ge", "Ge", "Ge", "Ge", "Ge", "Ge", "Ge", "Ge", "Ge", "Ge", "Ge", "Ge", "Ge", "Ge", "Ti", "Sb", "Sb", "Sb", "Sb", "Sb", "Ti", "Ti", "Sb", "Ti", "Ti", "Sb", "Sb", "Sb", "Sb", "Ti", "Ti", "Ti", "Ti", "Sb", "Sb", "Sb", "Sb", "Sb", "Sb", "Sb", "Sb", "Ti", "Ti", "Ti", "Ti", "Sb", "Sb", "Sb", "Sb", "Sb", "Sb", "Sb", "Sb", "Ti", "Ti", "Ti", "Ti", "Sb", "Sb", "Sb", "Sb"], "cartesian_positions_angstrom": [[-6.665, -3.223, -16.751], [-2.741, 0.262, -16.678], [-8.624, 1.246, -15.744], [-4.58, 4.647, -15.576], [-8.206, -1.532, -15.257], [-3.293, 9.026, -14.96], [-1.661, 3.096, -14.96], [-7.169, 5.481, -14.937], [-4.215, 1.932, -14.907], [-3.784, -2.581, -14.881], [-7.781, -6.043, -14.859], [-5.694, -0.514, -14.542], [-2.604, 6.363, -14.352], [-6.864, 2.776, -14.192], [-1.841, 1.251, -12.911], [-6.103, 5.725, -12.276], [-1.938, -1.271, -12.219], [-4.142, 2.307, -12.137], [-6.0, -1.113, -11.931], [-7.937, -4.575, -11.884], [-2.052, 5.813, -11.814], [-7.939, 2.344, -11.789], [-3.93, 0.0, -11.143], [-4.151, 6.921, -11.146], [-5.914, -3.458, -11.128], [-2.083, 3.44, -11.101], [-2.014, 10.395, -11.072], [-8.014, 0.009, -11.06], [-5.972, 3.558, -10.982], [-3.971, -0.006, -8.654], [-6.013, -3.472, -8.645], [-4.058, 6.966, -8.658], [-2.028, 3.465, -8.627], [-10.033, 3.472, -8.608], [-8.026, -0.005, -8.602], [-5.974, 3.48, -8.553], [-8.033, -2.334, -7.801], [-2.029, 8.101, -7.797], [-5.99, 1.141, -7.795], [-8.014, 4.633, -7.795], [-4.026, -2.306, -7.784], [-1.998, 1.158, -7.782], [-3.996, 4.665, -7.77], [-8.027, -2.317, -5.325], [-2.007, 8.11, -5.325], [-6.02, 1.158, -5.325], [-8.027, 4.634, -5.325], [-2.007, 1.158, -5.325], [-4.013, 4.634, -5.325], [-4.013, -2.317, -5.325], [-6.02, -1.158, -4.506], [-8.027, 2.317, -4.506], [-4.013, 2.317, -4.506], [-6.02, 5.793, -4.506], [-8.027, -4.634, -4.506], [-2.007, 5.793, -4.506], [-2.007, -1.158, -4.506], [-6.02, -1.158, -2.048], [-8.027, 2.317, -2.048], [-4.013, 2.317, -2.048], [-6.02, 5.793, -2.048], [-8.027, -4.634, -2.048], [-2.007, 5.793, -2.048], [-2.007, -1.158, -2.048], [-4.013, 0.0, -1.229], [-6.02, 3.476, -1.229], [-2.007, 3.476, -1.229], [-4.013, 6.951, -1.229], [-6.02, -3.476, -1.229], [-8.027, 0.0, -1.229], [-2.007, 10.427, -1.229], [-4.013, 0.0, 1.229], [-6.02, 3.476, 1.229], [-2.007, 3.476, 1.229], [-4.013, 6.951, 1.229], [-6.02, -3.476, 1.229], [-8.027, 0.0, 1.229], [0.0, 0.0, 1.229], [-2.007, 1.158, 2.048], [-4.013, 4.634, 2.048], [-8.027, -2.317, 2.048], [-2.007, 8.11, 2.048], [-4.013, -2.317, 2.048], [-6.02, 1.158, 2.048], [-8.027, 4.634, 2.048], [-2.007, 1.158, 4.506], [-4.013, 4.634, 4.506], [-8.027, -2.317, 4.506], [-2.007, 8.11, 4.506], [-4.013, -2.317, 4.506], [-6.02, 1.158, 4.506], [-8.027, 4.634, 4.506], [-8.027, -4.634, 5.325], [-2.007, 5.793, 5.325], [-6.02, -1.158, 5.325], [-8.027, 2.317, 5.325], [-2.007, -1.158, 5.325], [-4.013, 2.317, 5.325], [-6.02, 5.793, 5.325], [-4.031, 2.285, 7.769], [-6.028, 5.793, 7.781], [-1.993, -1.17, 7.782], [-8.039, -4.635, 7.792], [-2.037, 5.811, 7.794], [-5.998, -1.151, 7.795], [-8.02, 2.333, 7.799], [-2.052, 3.471, 8.548], [-6.021, -3.472, 8.606], [-8.027, 0.004, 8.598], [-5.999, 3.486, 8.625], [-2.013, 10.423, 8.645], [-3.968, -0.017, 8.656], [-4.056, 6.957, 8.653], [-2.057, 3.391, 10.976], [-8.041, -0.007, 11.054], [-6.014, -3.439, 11.068], [-5.944, 3.515, 11.096], [-0.106, -0.013, 11.126], [-3.876, 0.03, 11.143], [-4.097, 6.952, 11.14], [-8.12, -2.342, 11.783], [-5.976, 1.139, 11.807], [-8.117, 4.58, 11.878], [-2.027, 8.068, 11.926], [-3.884, 4.646, 12.132], [-4.085, -2.208, 12.213], [-1.926, 1.226, 12.276], [-6.188, 5.7, 12.913], [-1.164, 4.184, 14.188], [-5.429, 0.591, 14.345], [-2.326, 7.477, 14.532], [-6.263, -4.374, 14.862], [-2.231, -0.884, 14.87], [-3.811, 5.03, 14.899], [-0.854, 1.482, 14.934], [-6.362, 3.866, 14.962], [-4.73, -2.067, 14.956], [-7.846, 1.545, 15.258], [-3.448, 2.312, 15.571], [-7.43, -1.236, 15.743], [-5.285, 6.697, 16.676], [-9.387, 3.232, 16.748], [-5.911, -2.939, 17.529], [-1.948, 0.583, 17.506], [-4.905, 3.98, 17.513], [-8.899, 0.49, 17.624], [-2.343, 5.098, 17.45], [-6.336, 1.569, 17.666], [-4.484, -0.561, 17.529], [-8.52, -3.984, 17.497], [-3.502, 8.272, 18.246], [-7.54, 4.782, 18.286], [-3.414, 2.273, 19.329], [-7.422, -1.241, 19.379], [-6.036, 3.073, 20.139], [-2.031, 6.545, 20.121], [-2.984, -0.466, 20.086], [-6.99, -3.937, 20.106], [-0.416, 0.634, 20.09], [-4.426, -2.853, 20.135], [-4.594, 5.459, 20.091], [-8.606, 1.973, 20.139], [-1.602, 3.844, 20.851], [-5.608, 0.33, 20.898], [-3.49, 8.251, 21.94], [-7.528, 4.759, 21.978], [-4.117, -1.373, 22.716], [-8.148, -4.832, 22.61], [-3.114, 5.547, 22.696], [-7.077, 2.024, 22.714], [-8.531, -0.36, 22.734], [-4.539, 3.166, 22.7], [-2.685, 1.036, 22.563], [-6.679, -2.49, 22.774]]}, "structure_relaxed_in_r2scan": {"lattice_angstrom": [[-2.007, 10.427, 0.0], [-8.027, -6.951, 0.0], [-0.984, -4.337, 40.22]], "species": ["Sb", "Sb", "Sb", "Sb", "Ti", "Ti", "Sb", "Ti", "Ti", "Sb", "Sb", "Sb", "Sb", "Sb", "Ti", "Ge", "Ge", "Ge", "Ge", "Ge", "Ge", "Ge", "Ge", "Ge", "Ge", "Ge", "Ge", "Ge", "Ge", "Ge", "Ge", "Ge", "Ge", "Ge", "Ge", "Ge", "Ge", "Ge", "Ge", "Ge", "Ge", "Ge", "Ge", "Ge", "Ge", "Ge", "Ge", "Ge", "Ge", "Ge", "Ge", "Ge", "Ge", "Ge", "Ge", "Ge", "Ge", "Ge", "Ge", "Ge", "Ge", "Ge", "Ge", "Ge", "Ge", "Ge", "Ge", "Ge", "Ge", "Ge", "Ge", "Ge", "Ge", "Ge", "Ge", "Ge", "Ge", "Ge", "Ge", "Ge", "Ge", "Ge", "Ge", "Ge", "Ge", "Ge", "Ge", "Ge", "Ge", "Ge", "Ge", "Ge", "Ge", "Ge", "Ge", "Ge", "Ge", "Ge", "Ge", "Ge", "Ge", "Ge", "Ge", "Ge", "Ge", "Ge", "Ge", "Ge", "Ge", "Ge", "Ge", "Ge", "Ge", "Ge", "Ge", "Ge", "Ge", "Ge", "Ge", "Ge", "Ge", "Ge", "Ge", "Ge", "Ge", "Ge", "Ge", "Ti", "Sb", "Sb", "Sb", "Sb", "Sb", "Ti", "Ti", "Sb", "Ti", "Ti", "Sb", "Sb", "Sb", "Sb", "Ti", "Ti", "Ti", "Ti", "Sb", "Sb", "Sb", "Sb", "Sb", "Sb", "Sb", "Sb", "Ti", "Ti", "Ti", "Ti", "Sb", "Sb", "Sb", "Sb", "Sb", "Sb", "Sb", "Sb", "Ti", "Ti", "Ti", "Ti", "Sb", "Sb", "Sb", "Sb"], "cartesian_positions_angstrom": [[-6.641, -3.224, -16.77], [-2.735, 0.27, -16.637], [-8.613, 1.241, -15.741], [-4.571, 4.637, -15.603], [-8.18, -1.548, -15.297], [-3.304, 9.035, -14.939], [-1.646, 3.088, -14.974], [-7.145, 5.497, -14.938], [-4.218, 1.942, -14.896], [-3.783, -2.586, -14.878], [-7.775, -6.043, -14.876], [-5.702, -0.523, -14.522], [-2.574, 6.358, -14.343], [-6.88, 2.783, -14.165], [-1.853, 1.256, -12.957], [-6.12, 5.681, -12.278], [-1.944, -1.26, -12.18], [-4.139, 2.317, -12.129], [-5.981, -1.107, -11.893], [-7.963, -4.599, -11.853], [-2.061, 5.818, -11.772], [-7.953, 2.362, -11.761], [-3.907, 0.014, -11.11], [-4.179, 6.91, -11.13], [-5.921, -3.472, -11.124], [-2.087, 3.432, -11.077], [-2.018, 10.403, -11.028], [-8.01, 0.019, -11.048], [-5.973, 3.548, -10.946], [-3.978, 0.0, -8.633], [-6.02, -3.468, -8.639], [-4.065, 6.969, -8.646], [-2.032, 3.472, -8.613], [-10.034, 3.466, -8.587], [-8.027, -0.003, -8.593], [-5.978, 3.485, -8.528], [-8.031, -2.329, -7.802], [-2.027, 8.096, -7.796], [-5.998, 1.146, -7.791], [-8.018, 4.637, -7.794], [-4.029, -2.305, -7.782], [-1.997, 1.16, -7.776], [-3.997, 4.667, -7.766], [-8.027, -2.317, -5.325], [-2.007, 8.11, -5.325], [-6.02, 1.158, -5.325], [-8.027, 4.634, -5.325], [-2.007, 1.158, -5.325], [-4.013, 4.634, -5.325], [-4.013, -2.317, -5.325], [-6.02, -1.158, -4.506], [-8.027, 2.317, -4.506], [-4.013, 2.317, -4.506], [-6.02, 5.793, -4.506], [-8.027, -4.634, -4.506], [-2.007, 5.793, -4.506], [-2.007, -1.158, -4.506], [-6.02, -1.158, -2.048], [-8.027, 2.317, -2.048], [-4.013, 2.317, -2.048], [-6.02, 5.793, -2.048], [-8.027, -4.634, -2.048], [-2.007, 5.793, -2.048], [-2.007, -1.158, -2.048], [-4.013, 0.0, -1.229], [-6.02, 3.476, -1.229], [-2.007, 3.476, -1.229], [-4.013, 6.951, -1.229], [-6.02, -3.476, -1.229], [-8.027, 0.0, -1.229], [-2.007, 10.427, -1.229], [-4.013, 0.0, 1.229], [-6.02, 3.476, 1.229], [-2.007, 3.476, 1.229], [-4.013, 6.951, 1.229], [-6.02, -3.476, 1.229], [-8.027, 0.0, 1.229], [0.0, 0.0, 1.229], [-2.007, 1.158, 2.048], [-4.013, 4.634, 2.048], [-8.027, -2.317, 2.048], [-2.007, 8.11, 2.048], [-4.013, -2.317, 2.048], [-6.02, 1.158, 2.048], [-8.027, 4.634, 2.048], [-2.007, 1.158, 4.506], [-4.013, 4.634, 4.506], [-8.027, -2.317, 4.506], [-2.007, 8.11, 4.506], [-4.013, -2.317, 4.506], [-6.02, 1.158, 4.506], [-8.027, 4.634, 4.506], [-8.027, -4.634, 5.325], [-2.007, 5.793, 5.325], [-6.02, -1.158, 5.325], [-8.027, 2.317, 5.325], [-2.007, -1.158, 5.325], [-4.013, 2.317, 5.325], [-6.02, 5.793, 5.325], [-4.03, 2.284, 7.766], [-6.03, 5.791, 7.776], [-1.992, -1.171, 7.782], [-8.036, -4.638, 7.793], [-2.029, 5.806, 7.791], [-6.001, -1.144, 7.796], [-8.023, 2.33, 7.802], [-2.049, 3.467, 8.528], [-6.02, -3.466, 8.587], [-8.027, 0.003, 8.593], [-5.995, 3.479, 8.613], [-2.008, 10.419, 8.639], [-3.963, -0.018, 8.647], [-4.05, 6.951, 8.633], [-2.056, 3.403, 10.946], [-8.046, -0.018, 11.048], [-6.01, -3.451, 11.028], [-5.942, 3.521, 11.078], [-0.101, -0.003, 11.124], [-3.85, 0.042, 11.131], [-4.122, 6.937, 11.11], [-8.102, -2.361, 11.76], [-5.968, 1.134, 11.772], [-8.094, 4.6, 11.853], [-2.047, 8.059, 11.894], [-3.889, 4.634, 12.129], [-4.078, -2.214, 12.18], [-1.909, 1.271, 12.278], [-6.176, 5.697, 12.956], [-1.149, 4.169, 14.164], [-5.456, 0.593, 14.343], [-2.328, 7.475, 14.524], [-6.274, -4.383, 14.875], [-2.24, -0.888, 14.878], [-3.811, 5.009, 14.897], [-0.885, 1.456, 14.938], [-6.384, 3.864, 14.974], [-4.724, -2.084, 14.939], [-7.876, 1.547, 15.299], [-3.46, 2.315, 15.603], [-7.444, -1.242, 15.743], [-5.295, 6.68, 16.637], [-9.416, 3.224, 16.77], [-5.934, -2.958, 17.531], [-1.976, 0.554, 17.535], [-4.931, 3.96, 17.537], [-8.933, 0.458, 17.626], [-2.355, 5.063, 17.473], [-6.349, 1.554, 17.655], [-4.502, -0.571, 17.535], [-8.53, -4.008, 17.542], [-3.537, 8.245, 18.272], [-7.561, 4.759, 18.314], [-3.417, 2.276, 19.33], [-7.423, -1.23, 19.376], [-6.042, 3.068, 20.135], [-2.03, 6.543, 20.117], [-2.976, -0.457, 20.087], [-6.988, -3.931, 20.106], [-0.406, 0.637, 20.093], [-4.417, -2.852, 20.116], [-4.601, 5.464, 20.107], [-8.612, 1.975, 20.13], [-1.596, 3.841, 20.847], [-5.602, 0.335, 20.893], [-3.463, 8.281, 21.909], [-7.488, 4.795, 21.951], [-4.086, -1.347, 22.685], [-8.111, -4.796, 22.596], [-3.083, 5.571, 22.691], [-7.04, 2.059, 22.687], [-8.514, -0.33, 22.68], [-4.515, 3.184, 22.686], [-2.668, 1.058, 22.568], [-6.661, -2.451, 22.749]]}}, {"contact_face": "(101)", "contact_strains_percent": [5.7, 3.8], "area_angstrom2": 97.6, "formula": "Ge114Sb34Ti18", "electron_barrier_eV": 0.73, "hole_barrier_eV": -0.08, "interface_energy_J_per_m2": 0.88, "k_mesh": [4, 2, 1], "largest_force_eV_per_angstrom": 0.058, "relaxation_settled": true, "thickest_mixed_layer_angstrom": 0.5, "contact_atoms": 52, "contact_atoms_over_3.6_angstrom_from_the_semiconductors": 28, "structure_from_the_learned_potential": {"lattice_angstrom": [[0.0, 6.951, 0.0], [-14.047, -3.476, 0.0], [-1.177, 0.013, 39.657]], "species": ["Sb", "Sb", "Sb", "Ti", "Ti", "Ti", "Sb", "Sb", "Sb", "Sb", "Sb", "Ti", "Ti", "Ge", "Sb", "Ti", "Sb", "Sb", "Ge", "Ge", "Ge", "Ge", "Ge", "Ge", "Ge", "Ge", "Ge", "Ge", "Ge", "Ge", "Ge", "Ge", "Ge", "Ge", "Ge", "Ge", "Ge", "Ge", "Ge", "Ge", "Ge", "Ge", "Ge", "Ge", "Ge", "Ge", "Ge", "Ge", "Ge", "Ge", "Ge", "Ge", "Ge", "Ge", "Ge", "Ge", "Ge", "Ge", "Ge", "Ge", "Ge", "Ge", "Ge", "Ge", "Ge", "Ge", "Ge", "Ge", "Ge", "Ge", "Ge", "Ge", "Ge", "Ge", "Ge", "Ge", "Ge", "Ge", "Ge", "Ge", "Ge", "Ge", "Ge", "Ge", "Ge", "Ge", "Ge", "Ge", "Ge", "Ge", "Ge", "Ge", "Ge", "Ge", "Ge", "Ge", "Ge", "Ge", "Ge", "Ge", "Ge", "Ge", "Ge", "Ge", "Ge", "Ge", "Ge", "Ge", "Ge", "Ge", "Ge", "Ge", "Ge", "Ge", "Ge", "Ge", "Ge", "Ge", "Ge", "Ge", "Ge", "Ge", "Ge", "Ge", "Ge", "Ge", "Ge", "Ge", "Ge", "Ge", "Sb", "Sb", "Ti", "Ge", "Sb", "Ti", "Ti", "Sb", "Sb", "Sb", "Sb", "Sb", "Ti", "Ti", "Ti", "Sb", "Sb", "Sb", "Sb", "Sb", "Sb", "Ti", "Ti", "Ti", "Sb", "Sb", "Sb", "Sb", "Sb", "Sb", "Ti", "Ti", "Ti", "Sb", "Sb", "Sb"], "cartesian_positions_angstrom": [[-1.191, 4.108, -17.11], [-5.873, 0.758, -17.163], [-10.506, 4.124, -17.106], [-8.715, 1.72, -16.79], [-13.329, -1.883, -16.576], [-3.994, 5.182, -16.56], [-6.809, 4.269, -16.14], [-2.152, 0.666, -15.988], [-11.399, 0.674, -16.014], [-8.567, -0.512, -15.027], [-3.798, 2.757, -14.632], [-1.782, 5.148, -14.608], [-6.91, 1.844, -14.682], [-9.389, 3.15, -14.672], [-12.937, 2.664, -14.577], [-11.14, -1.798, -14.512], [-5.346, -0.548, -14.32], [-0.147, 2.823, -14.244], [-7.974, 2.264, -12.204], [-10.081, -1.154, -12.138], [-1.985, 5.774, -12.05], [-12.102, 2.36, -11.971], [-3.925, 2.348, -11.928], [-5.976, -1.192, -11.813], [-0.028, 2.284, -11.688], [-9.985, 3.471, -11.233], [-8.07, -0.009, -11.184], [-6.019, 3.402, -11.135], [-12.012, 0.012, -11.096], [-3.935, -0.006, -11.08], [-0.053, 6.89, -11.002], [-2.003, 3.55, -10.971], [-10.017, 3.456, -8.712], [-8.038, -0.013, -8.685], [-6.027, 3.463, -8.649], [-12.019, 0.02, -8.62], [-3.999, 0.019, -8.613], [-14.034, 3.478, -8.562], [-2.015, 3.491, -8.541], [-8.036, 4.626, -7.814], [-12.0, -2.313, -7.804], [-10.013, 1.166, -7.795], [-6.034, 1.149, -7.803], [-4.036, 4.647, -7.781], [-14.032, 1.158, -7.765], [-2.001, 1.163, -7.762], [-8.027, 4.634, -5.325], [-4.013, 4.634, -5.325], [-6.02, 1.158, -5.325], [0.0, 4.634, -5.325], [-2.007, 1.158, -5.325], [-10.033, 1.158, -5.325], [-12.04, -2.317, -5.325], [-6.02, -1.158, -4.506], [-2.007, 5.793, -4.506], [-4.013, 2.317, -4.506], [-12.04, 2.317, -4.506], [0.0, 2.317, -4.506], [-8.027, 2.317, -4.506], [-10.033, -1.158, -4.506], [-6.02, -1.158, -2.048], [-2.007, 5.793, -2.048], [-4.013, 2.317, -2.048], [-12.04, 2.317, -2.048], [0.0, 2.317, -2.048], [-8.027, 2.317, -2.048], [-10.033, -1.158, -2.048], [-4.013, 0.0, -1.229], [0.0, 6.951, -1.229], [-2.007, 3.476, -1.229], [-10.033, 3.476, -1.229], [-12.04, 0.0, -1.229], [-6.02, 3.476, -1.229], [-8.027, 0.0, -1.229], [-4.013, 0.0, 1.229], [0.0, 6.951, 1.229], [-2.007, 3.476, 1.229], [-10.033, 3.476, 1.229], [-12.04, 0.0, 1.229], [-6.02, 3.476, 1.229], [-8.027, 0.0, 1.229], [-2.007, 1.158, 2.048], [-12.04, -2.317, 2.048], [0.0, 4.634, 2.048], [-8.027, 4.634, 2.048], [-10.033, 1.158, 2.048], [-4.013, 4.634, 2.048], [-6.02, 1.158, 2.048], [-2.007, 1.158, 4.506], [-12.04, -2.317, 4.506], [0.0, 4.634, 4.506], [-8.027, 4.634, 4.506], [-10.033, 1.158, 4.506], [-4.013, 4.634, 4.506], [-6.02, 1.158, 4.506], [0.0, 2.317, 5.325], [-10.033, -1.158, 5.325], [-12.04, 2.317, 5.325], [-6.02, -1.158, 5.325], [-8.027, 2.317, 5.325], [-2.007, 5.793, 5.325], [-4.013, 2.317, 5.325], [-4.019, 2.313, 7.76], [-6.035, -1.16, 7.765], [-1.983, 5.778, 7.78], [-14.032, -1.15, 7.803], [-8.067, 2.311, 7.804], [-10.052, -1.166, 7.795], [-12.03, 2.324, 7.814], [-4.004, -0.016, 8.535], [-6.034, 3.472, 8.561], [-2.021, 3.454, 8.61], [-8.047, -0.022, 8.623], [-14.04, -3.464, 8.648], [-12.027, 0.011, 8.684], [-10.049, 3.494, 8.713], [-4.015, -0.07, 10.962], [-5.967, 3.539, 11.001], [-2.088, 3.483, 11.075], [-8.053, -0.011, 11.1], [-14.047, -3.401, 11.134], [-12.0, 0.01, 11.181], [-10.084, 3.481, 11.235], [-5.988, 1.193, 11.688], [-0.049, 4.667, 11.813], [-2.095, 1.13, 11.924], [-7.966, 4.59, 11.974], [-4.036, 4.658, 12.044], [-9.989, 1.153, 12.138], [-12.097, -2.264, 12.204], [-5.865, 0.649, 14.242], [-0.688, 4.026, 14.317], [-8.926, 1.794, 14.509], [-10.656, 3.808, 14.68], [-7.124, 4.289, 14.576], [-4.225, 5.274, 14.604], [-13.162, -1.841, 14.68], [-2.219, 0.722, 14.625], [-11.503, 0.52, 15.022], [-8.666, -0.673, 16.009], [-3.87, 2.805, 15.978], [-13.266, 2.677, 16.121], [-2.03, 5.24, 16.558], [-6.739, 1.877, 16.568], [-11.349, -1.718, 16.784], [-9.555, 2.82, 17.105], [-0.143, 2.709, 17.157], [-4.824, -0.644, 17.107], [-11.064, 0.655, 18.432], [-1.771, 0.64, 18.338], [-6.395, 4.202, 18.316], [-9.199, -1.717, 18.746], [-0.01, 5.139, 18.753], [-4.619, 1.753, 18.702], [-12.27, -2.866, 19.178], [-2.866, 4.148, 19.104], [-7.464, 0.736, 19.12], [-8.971, 2.876, 20.471], [-13.777, -0.728, 20.53], [-4.331, -0.665, 20.548], [-7.185, -1.655, 20.896], [-12.042, 1.729, 20.904], [-2.577, 1.729, 20.95], [-10.178, -0.643, 21.222], [-0.799, 6.232, 21.338], [-5.423, 2.842, 21.316]]}, "structure_relaxed_in_r2scan": {"lattice_angstrom": [[0.0, 6.951, 0.0], [-14.047, -3.476, 0.0], [-1.252, -0.043, 39.6]], "species": ["Sb", "Sb", "Sb", "Ti", "Ti", "Ti", "Sb", "Sb", "Sb", "Sb", "Sb", "Ti", "Ti", "Ge", "Sb", "Ti", "Sb", "Sb", "Ge", "Ge", "Ge", "Ge", "Ge", "Ge", "Ge", "Ge", "Ge", "Ge", "Ge", "Ge", "Ge", "Ge", "Ge", "Ge", "Ge", "Ge", "Ge", "Ge", "Ge", "Ge", "Ge", "Ge", "Ge", "Ge", "Ge", "Ge", "Ge", "Ge", "Ge", "Ge", "Ge", "Ge", "Ge", "Ge", "Ge", "Ge", "Ge", "Ge", "Ge", "Ge", "Ge", "Ge", "Ge", "Ge", "Ge", "Ge", "Ge", "Ge", "Ge", "Ge", "Ge", "Ge", "Ge", "Ge", "Ge", "Ge", "Ge", "Ge", "Ge", "Ge", "Ge", "Ge", "Ge", "Ge", "Ge", "Ge", "Ge", "Ge", "Ge", "Ge", "Ge", "Ge", "Ge", "Ge", "Ge", "Ge", "Ge", "Ge", "Ge", "Ge", "Ge", "Ge", "Ge", "Ge", "Ge", "Ge", "Ge", "Ge", "Ge", "Ge", "Ge", "Ge", "Ge", "Ge", "Ge", "Ge", "Ge", "Ge", "Ge", "Ge", "Ge", "Ge", "Ge", "Ge", "Ge", "Ge", "Ge", "Ge", "Ge", "Ge", "Sb", "Sb", "Ti", "Ge", "Sb", "Ti", "Ti", "Sb", "Sb", "Sb", "Sb", "Sb", "Ti", "Ti", "Ti", "Sb", "Sb", "Sb", "Sb", "Sb", "Sb", "Ti", "Ti", "Ti", "Sb", "Sb", "Sb", "Sb", "Sb", "Sb", "Ti", "Ti", "Ti", "Sb", "Sb", "Sb"], "cartesian_positions_angstrom": [[-1.197, 4.142, -17.095], [-5.812, 0.734, -17.115], [-10.502, 4.149, -17.097], [-8.668, 1.743, -16.775], [-13.36, -1.819, -16.58], [-4.016, 5.214, -16.552], [-6.821, 4.291, -16.17], [-2.154, 0.712, -16.004], [-11.356, 0.722, -16.006], [-8.535, -0.472, -14.978], [-3.734, 2.794, -14.578], [-1.778, 5.164, -14.607], [-6.854, 1.862, -14.658], [-9.364, 3.182, -14.678], [-12.847, 2.695, -14.503], [-11.096, -1.775, -14.512], [-5.329, -0.525, -14.259], [-0.16, 2.848, -14.214], [-8.009, 2.261, -12.183], [-10.121, -1.154, -12.106], [-2.008, 5.761, -12.035], [-12.102, 2.344, -11.882], [-3.933, 2.336, -11.865], [-6.015, -1.204, -11.793], [-0.056, 2.284, -11.659], [-9.988, 3.471, -11.197], [-8.102, -0.019, -11.164], [-6.041, 3.392, -11.128], [-12.034, -0.009, -11.054], [-3.963, -0.031, -11.063], [-0.074, 6.881, -10.989], [-2.014, 3.54, -10.944], [-10.025, 3.455, -8.687], [-8.041, -0.016, -8.672], [-6.03, 3.448, -8.637], [-12.034, 0.022, -8.586], [-4.003, 0.019, -8.595], [-14.05, 3.475, -8.553], [-2.018, 3.489, -8.521], [-8.037, 4.619, -7.818], [-12.016, -2.324, -7.807], [-10.016, 1.157, -7.794], [-6.037, 1.138, -7.801], [-4.04, 4.637, -7.786], [-14.042, 1.158, -7.758], [-2.007, 1.159, -7.761], [-8.027, 4.634, -5.325], [-4.013, 4.634, -5.325], [-6.02, 1.158, -5.325], [0.0, 4.634, -5.325], [-2.007, 1.158, -5.325], [-10.033, 1.158, -5.325], [-12.04, -2.317, -5.325], [-6.02, -1.158, -4.506], [-2.007, 5.793, -4.506], [-4.013, 2.317, -4.506], [-12.04, 2.317, -4.506], [0.0, 2.317, -4.506], [-8.027, 2.317, -4.506], [-10.033, -1.158, -4.506], [-6.02, -1.158, -2.048], [-2.007, 5.793, -2.048], [-4.013, 2.317, -2.048], [-12.04, 2.317, -2.048], [0.0, 2.317, -2.048], [-8.027, 2.317, -2.048], [-10.033, -1.158, -2.048], [-4.013, 0.0, -1.229], [0.0, 6.951, -1.229], [-2.007, 3.476, -1.229], [-10.033, 3.476, -1.229], [-12.04, 0.0, -1.229], [-6.02, 3.476, -1.229], [-8.027, 0.0, -1.229], [-4.013, 0.0, 1.229], [0.0, 6.951, 1.229], [-2.007, 3.476, 1.229], [-10.033, 3.476, 1.229], [-12.04, 0.0, 1.229], [-6.02, 3.476, 1.229], [-8.027, 0.0, 1.229], [-2.007, 1.158, 2.048], [-12.04, -2.317, 2.048], [0.0, 4.634, 2.048], [-8.027, 4.634, 2.048], [-10.033, 1.158, 2.048], [-4.013, 4.634, 2.048], [-6.02, 1.158, 2.048], [-2.007, 1.158, 4.506], [-12.04, -2.317, 4.506], [0.0, 4.634, 4.506], [-8.027, 4.634, 4.506], [-10.033, 1.158, 4.506], [-4.013, 4.634, 4.506], [-6.02, 1.158, 4.506], [0.0, 2.317, 5.325], [-10.033, -1.158, 5.325], [-12.04, 2.317, 5.325], [-6.02, -1.158, 5.325], [-8.027, 2.317, 5.325], [-2.007, 5.793, 5.325], [-4.013, 2.317, 5.325], [-4.012, 2.319, 7.762], [-6.025, -1.156, 7.76], [-1.979, 5.792, 7.787], [-14.028, -1.136, 7.802], [-8.05, 2.326, 7.808], [-10.05, -1.155, 7.796], [-12.029, 2.334, 7.819], [-4.002, -0.012, 8.524], [-6.015, 3.478, 8.556], [-2.016, 3.459, 8.598], [-8.032, -0.019, 8.591], [-14.036, -3.446, 8.639], [-12.024, 0.018, 8.676], [-10.041, 3.498, 8.692], [-4.004, -0.06, 10.948], [-5.943, 3.551, 10.994], [-2.057, 3.513, 11.066], [-8.031, 0.015, 11.06], [-14.024, -3.388, 11.13], [-11.963, 0.024, 11.17], [-10.076, 3.487, 11.204], [-5.962, 1.198, 11.667], [-0.004, 4.686, 11.798], [-2.084, 1.145, 11.867], [-7.961, 4.614, 11.89], [-4.01, 4.673, 12.043], [-9.945, 1.16, 12.116], [-12.058, -2.256, 12.191], [-5.845, 0.64, 14.225], [-0.681, 4.015, 14.268], [-8.954, 1.79, 14.519], [-10.681, 3.788, 14.692], [-7.205, 4.27, 14.511], [-4.224, 5.276, 14.617], [-13.198, -1.844, 14.67], [-2.269, 0.697, 14.582], [-11.517, 0.491, 14.987], [-8.694, -0.705, 16.012], [-3.846, 2.777, 16.01], [-13.224, 2.678, 16.18], [-1.982, 5.232, 16.564], [-6.687, 1.836, 16.59], [-11.377, -1.722, 16.789], [-9.541, 2.821, 17.108], [-0.186, 2.762, 17.128], [-4.802, -0.647, 17.105], [-11.082, 0.627, 18.425], [-1.772, 0.621, 18.347], [-6.39, 4.164, 18.307], [-9.252, -1.744, 18.738], [-0.026, 5.126, 18.762], [-4.626, 1.708, 18.704], [-12.281, -2.887, 19.174], [-2.885, 4.139, 19.083], [-7.49, 0.696, 19.09], [-9.0, 2.87, 20.445], [-13.792, -0.714, 20.528], [-4.352, -0.682, 20.534], [-7.214, -1.672, 20.851], [-12.034, 1.726, 20.874], [-2.615, 1.747, 20.908], [-10.204, -0.647, 21.191], [-0.85, 6.241, 21.308], [-5.467, 2.831, 21.27]]}}, {"contact_face": "(100)", "contact_strains_percent": [3.8, 3.8], "area_angstrom2": 83.7, "formula": "Ge96Sb28Ti14", "electron_barrier_eV": 0.48, "hole_barrier_eV": 0.18, "interface_energy_J_per_m2": 1.01, "k_mesh": [4, 2, 1], "largest_force_eV_per_angstrom": 0.056, "relaxation_settled": true, "thickest_mixed_layer_angstrom": 0.0, "contact_atoms": 42, "contact_atoms_over_3.6_angstrom_from_the_semiconductors": 30, "structure_from_the_learned_potential": {"lattice_angstrom": [[0.0, 6.951, 0.0], [-12.04, 0.0, 0.0], [-6.029, -0.822, 38.987]], "species": ["Sb", "Sb", "Sb", "Sb", "Ti", "Ti", "Ti", "Ti", "Sb", "Sb", "Sb", "Ti", "Sb", "Sb", "Sb", "Ge", "Ge", "Ge", "Ge", "Ge", "Ge", "Ge", "Ge", "Ge", "Ge", "Ge", "Ge", "Ge", "Ge", "Ge", "Ge", "Ge", "Ge", "Ge", "Ge", "Ge", "Ge", "Ge", "Ge", "Ge", "Ge", "Ge", "Ge", "Ge", "Ge", "Ge", "Ge", "Ge", "Ge", "Ge", "Ge", "Ge", "Ge", "Ge", "Ge", "Ge", "Ge", "Ge", "Ge", "Ge", "Ge", "Ge", "Ge", "Ge", "Ge", "Ge", "Ge", "Ge", "Ge", "Ge", "Ge", "Ge", "Ge", "Ge", "Ge", "Ge", "Ge", "Ge", "Ge", "Ge", "Ge", "Ge", "Ge", "Ge", "Ge", "Ge", "Ge", "Ge", "Ge", "Ge", "Ge", "Ge", "Ge", "Ge", "Ge", "Ge", "Ge", "Ge", "Ge", "Ge", "Ge", "Ge", "Ge", "Ge", "Ge", "Ge", "Ge", "Ge", "Ge", "Ge", "Ge", "Sb", "Sb", "Sb", "Sb", "Ti", "Sb", "Sb", "Ti", "Ti", "Ti", "Ti", "Sb", "Sb", "Sb", "Sb", "Sb", "Sb", "Sb", "Sb", "Ti", "Ti", "Ti", "Ti", "Sb", "Sb", "Sb", "Sb"], "cartesian_positions_angstrom": [[-3.104, 2.676, -17.419], [-0.182, 5.008, -16.736], [-5.99, 4.778, -17.34], [-9.031, 2.668, -17.229], [-10.467, 0.307, -16.214], [-7.503, 0.29, -16.31], [-4.584, 0.36, -16.317], [-1.63, 0.591, -16.145], [-6.195, 2.698, -15.308], [-9.239, 5.306, -14.687], [-11.797, 2.365, -14.758], [-8.924, 2.42, -14.59], [-2.844, 5.482, -14.68], [-3.345, 2.238, -14.392], [-6.053, 5.994, -14.266], [-8.034, 2.31, -12.088], [-9.937, 5.765, -12.048], [-2.083, 5.771, -12.029], [-11.997, 2.344, -12.031], [-3.979, 2.308, -11.773], [-6.039, 5.866, -11.663], [-12.022, 6.928, -11.3], [-9.988, 3.473, -11.109], [-6.072, 3.453, -11.105], [-1.952, 3.486, -11.073], [-8.087, 0.088, -11.024], [-3.965, 6.951, -10.962], [-12.031, 6.942, -8.748], [-10.038, 3.477, -8.639], [-6.023, 3.464, -8.632], [-1.971, 3.484, -8.608], [-8.051, 0.006, -8.576], [-3.992, 6.949, -8.527], [-10.063, 1.164, -7.796], [-8.031, 4.624, -7.789], [-12.02, 4.658, -7.796], [-1.961, 1.157, -7.794], [-4.005, 4.61, -7.783], [-6.029, 1.158, -7.774], [-6.02, 1.158, -5.325], [-8.027, 4.634, -5.325], [-2.007, 1.158, -5.325], [-4.013, 4.634, -5.325], [-10.033, 1.158, -5.325], [0.0, 4.634, -5.325], [-4.013, 2.317, -4.506], [-6.02, 5.793, -4.506], [0.0, 2.317, -4.506], [-2.007, 5.793, -4.506], [-8.027, 2.317, -4.506], [-10.033, 5.793, -4.506], [-4.013, 2.317, -2.048], [-6.02, 5.793, -2.048], [0.0, 2.317, -2.048], [-2.007, 5.793, -2.048], [-8.027, 2.317, -2.048], [-10.033, 5.793, -2.048], [-2.007, 3.476, -1.229], [-4.013, 6.951, -1.229], [-10.033, 3.476, -1.229], [0.0, 6.951, -1.229], [-6.02, 3.476, -1.229], [-8.027, 6.951, -1.229], [-2.007, 3.476, 1.229], [-4.013, 6.951, 1.229], [-10.033, 3.476, 1.229], [0.0, 6.951, 1.229], [-6.02, 3.476, 1.229], [-8.027, 6.951, 1.229], [0.0, 4.634, 2.048], [-2.007, 1.158, 2.048], [-8.027, 4.634, 2.048], [-10.033, 1.158, 2.048], [-4.013, 4.634, 2.048], [-6.02, 1.158, 2.048], [0.0, 4.634, 4.506], [-2.007, 1.158, 4.506], [-8.027, 4.634, 4.506], [-10.033, 1.158, 4.506], [-4.013, 4.634, 4.506], [-6.02, 1.158, 4.506], [-10.033, 5.793, 5.325], [0.0, 2.317, 5.325], [-6.02, 5.793, 5.325], [-8.027, 2.317, 5.325], [-2.007, 5.793, 5.325], [-4.013, 2.317, 5.325], [-6.026, 5.783, 7.774], [-12.045, 2.281, 7.787], [-8.022, 2.335, 7.784], [-4.028, 2.338, 7.783], [-10.067, 5.79, 7.804], [-1.983, 5.791, 7.804], [-4.013, 6.96, 8.546], [-8.039, 6.957, 8.551], [-10.057, 3.456, 8.605], [-1.993, 3.458, 8.605], [-6.027, 3.487, 8.674], [-12.045, 0.001, 8.751], [-4.068, 0.07, 10.98], [-7.994, 0.067, 10.987], [-1.993, 3.447, 11.068], [-10.067, 3.446, 11.068], [-6.036, 3.447, 11.177], [-12.051, 0.02, 11.303], [-3.977, 4.706, 11.766], [-8.092, 4.705, 11.787], [-0.009, 4.595, 12.021], [-2.134, 1.157, 12.03], [-9.931, 1.156, 12.03], [-6.031, 1.117, 12.035], [-3.142, 4.66, 14.352], [-8.92, 4.622, 14.386], [-3.139, 1.288, 14.636], [-8.919, 1.268, 14.637], [-6.031, 1.369, 14.642], [-12.04, 4.441, 14.766], [-6.016, 4.15, 15.13], [-1.594, 6.407, 16.206], [-10.454, 6.419, 16.232], [-7.48, 6.281, 16.318], [-4.56, 6.294, 16.313], [-6.012, 1.821, 17.284], [-12.079, 1.819, 16.87], [-3.013, 4.08, 17.341], [-9.002, 4.111, 17.406], [-5.991, 5.355, 18.658], [-12.052, 5.323, 18.38], [-3.018, 0.504, 18.465], [-8.974, 0.533, 18.469], [-4.494, 2.963, 19.55], [-10.598, 2.853, 19.32], [-7.475, 2.997, 19.608], [-1.487, 2.861, 19.365], [-5.961, 0.596, 20.63], [-12.091, 0.491, 20.362], [-8.914, 5.427, 20.568], [-3.036, 5.311, 20.536]]}, "structure_relaxed_in_r2scan": {"lattice_angstrom": [[0.0, 6.951, 0.0], [-12.04, 0.0, 0.0], [-6.075, -0.757, 38.894]], "species": ["Sb", "Sb", "Sb", "Sb", "Ti", "Ti", "Ti", "Ti", "Sb", "Sb", "Sb", "Ti", "Sb", "Sb", "Sb", "Ge", "Ge", "Ge", "Ge", "Ge", "Ge", "Ge", "Ge", "Ge", "Ge", "Ge", "Ge", "Ge", "Ge", "Ge", "Ge", "Ge", "Ge", "Ge", "Ge", "Ge", "Ge", "Ge", "Ge", "Ge", "Ge", "Ge", "Ge", "Ge", "Ge", "Ge", "Ge", "Ge", "Ge", "Ge", "Ge", "Ge", "Ge", "Ge", "Ge", "Ge", "Ge", "Ge", "Ge", "Ge", "Ge", "Ge", "Ge", "Ge", "Ge", "Ge", "Ge", "Ge", "Ge", "Ge", "Ge", "Ge", "Ge", "Ge", "Ge", "Ge", "Ge", "Ge", "Ge", "Ge", "Ge", "Ge", "Ge", "Ge", "Ge", "Ge", "Ge", "Ge", "Ge", "Ge", "Ge", "Ge", "Ge", "Ge", "Ge", "Ge", "Ge", "Ge", "Ge", "Ge", "Ge", "Ge", "Ge", "Ge", "Ge", "Ge", "Ge", "Ge", "Ge", "Ge", "Ge", "Sb", "Sb", "Sb", "Sb", "Ti", "Sb", "Sb", "Ti", "Ti", "Ti", "Ti", "Sb", "Sb", "Sb", "Sb", "Sb", "Sb", "Sb", "Sb", "Ti", "Ti", "Ti", "Ti", "Sb", "Sb", "Sb", "Sb"], "cartesian_positions_angstrom": [[-3.086, 2.68, -17.434], [-0.282, 5.073, -16.48], [-5.922, 4.77, -17.323], [-9.055, 2.707, -17.206], [-10.51, 0.312, -16.176], [-7.513, 0.285, -16.308], [-4.591, 0.29, -16.29], [-1.622, 0.685, -16.074], [-6.174, 2.658, -15.34], [-9.276, 5.3, -14.615], [-11.743, 2.274, -14.588], [-8.895, 2.356, -14.583], [-2.789, 5.454, -14.666], [-3.418, 2.181, -14.368], [-6.159, 6.211, -14.219], [-8.059, 2.327, -12.067], [-9.952, 5.77, -11.985], [-2.059, 5.789, -12.027], [-11.991, 2.344, -11.906], [-3.993, 2.333, -11.771], [-6.061, 5.864, -11.648], [-12.023, 6.921, -11.24], [-9.98, 3.482, -11.046], [-6.09, 3.451, -11.1], [-1.97, 3.506, -11.068], [-8.092, 0.098, -10.998], [-3.968, 6.95, -10.997], [-12.037, 6.939, -8.703], [-10.038, 3.49, -8.596], [-6.025, 3.474, -8.624], [-1.978, 3.491, -8.603], [-8.052, 0.016, -8.56], [-3.996, 6.952, -8.552], [-10.064, 1.164, -7.788], [-8.027, 4.632, -7.781], [-12.029, 4.651, -7.782], [-1.975, 1.157, -7.798], [-4.009, 4.616, -7.788], [-6.024, 1.158, -7.78], [-6.02, 1.158, -5.325], [-8.027, 4.634, -5.325], [-2.007, 1.158, -5.325], [-4.013, 4.634, -5.325], [-10.033, 1.158, -5.325], [0.0, 4.634, -5.325], [-4.013, 2.317, -4.506], [-6.02, 5.793, -4.506], [0.0, 2.317, -4.506], [-2.007, 5.793, -4.506], [-8.027, 2.317, -4.506], [-10.033, 5.793, -4.506], [-4.013, 2.317, -2.048], [-6.02, 5.793, -2.048], [0.0, 2.317, -2.048], [-2.007, 5.793, -2.048], [-8.027, 2.317, -2.048], [-10.033, 5.793, -2.048], [-2.007, 3.476, -1.229], [-4.013, 6.951, -1.229], [-10.033, 3.476, -1.229], [0.0, 6.951, -1.229], [-6.02, 3.476, -1.229], [-8.027, 6.951, -1.229], [-2.007, 3.476, 1.229], [-4.013, 6.951, 1.229], [-10.033, 3.476, 1.229], [0.0, 6.951, 1.229], [-6.02, 3.476, 1.229], [-8.027, 6.951, 1.229], [0.0, 4.634, 2.048], [-2.007, 1.158, 2.048], [-8.027, 4.634, 2.048], [-10.033, 1.158, 2.048], [-4.013, 4.634, 2.048], [-6.02, 1.158, 2.048], [0.0, 4.634, 4.506], [-2.007, 1.158, 4.506], [-8.027, 4.634, 4.506], [-10.033, 1.158, 4.506], [-4.013, 4.634, 4.506], [-6.02, 1.158, 4.506], [-10.033, 5.793, 5.325], [0.0, 2.317, 5.325], [-6.02, 5.793, 5.325], [-8.027, 2.317, 5.325], [-2.007, 5.793, 5.325], [-4.013, 2.317, 5.325], [-6.021, 5.761, 7.774], [-12.042, 2.267, 7.778], [-8.02, 2.306, 7.788], [-4.021, 2.306, 7.788], [-10.058, 5.776, 7.804], [-1.984, 5.775, 7.805], [-4.013, 6.921, 8.558], [-8.029, 6.92, 8.558], [-10.056, 3.432, 8.578], [-1.988, 3.431, 8.583], [-6.021, 3.459, 8.658], [-12.041, -0.016, 8.722], [-4.063, 0.003, 10.997], [-7.979, 0.0, 10.996], [-1.992, 3.399, 11.041], [-10.051, 3.404, 11.033], [-6.024, 3.378, 11.163], [-12.043, -0.017, 11.274], [-3.968, 4.622, 11.772], [-8.078, 4.62, 11.778], [-0.001, 4.552, 11.932], [-2.119, 1.106, 11.991], [-9.924, 1.111, 11.974], [-6.022, 1.053, 12.042], [-3.096, 4.642, 14.358], [-8.943, 4.614, 14.368], [-3.202, 1.29, 14.543], [-8.876, 1.29, 14.532], [-6.024, 1.34, 14.638], [-12.031, 4.456, 14.664], [-6.007, 4.261, 15.052], [-1.583, 6.461, 16.123], [-10.467, 6.461, 16.136], [-7.516, 6.34, 16.253], [-4.543, 6.341, 16.282], [-6.026, 1.952, 17.212], [-12.071, 1.872, 16.763], [-2.968, 4.177, 17.342], [-9.009, 4.209, 17.371], [-6.022, 5.414, 18.638], [-12.057, 5.361, 18.284], [-3.026, 0.58, 18.407], [-9.02, 0.609, 18.367], [-4.453, 3.032, 19.457], [-10.609, 2.905, 19.219], [-7.515, 3.066, 19.515], [-1.469, 2.884, 19.3], [-6.016, 0.721, 20.595], [-12.052, 0.553, 20.281], [-8.89, 5.514, 20.535], [-3.064, 5.363, 20.479]]}}], "notes_on_the_results": {"notes": ["at hole barriers under 0.02 eV the Fermi level is inside r²SCAN's own valence band, whose holes may hold the barrier up", "the search could add or remove atoms at the chemical potentials given, as if from a reservoir, and the interface energy includes what that gained; had the two crystals been their only source, with pure elements left over, the same cells would give 0.90 J/m², or less if those elements reacted in turn"]}, "run_times": ["structure search with the learned potential PET-MAD, 4 runs (138 to 174 atoms): 632 to 993 s each on 16 vCPUs (AMD EPYC).", "r²SCAN relaxation in our DFT code, 2 runs (172 to 174 atoms): 192 to 218 s each on 60 vCPUs (Intel Xeon).", "r²SCAN single point in our DFT code (172 atoms): 1,368 s on 60 vCPUs (Intel Xeon).", "r²SCAN single point in our DFT code, 2 runs (166 to 174 atoms): 145 to 264 s each on 60 vCPUs (Intel Xeon).", "r²SCAN relaxation in our DFT code, 2 runs (138 to 166 atoms): 228 to 358 s each on 16 vCPUs (AMD EPYC, Intel Xeon).", "r²SCAN single point in our DFT code (138 atoms): 172 s on 16 vCPUs (Intel Xeon)."]}